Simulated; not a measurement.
{"formula": "Rb3KZn2Sn2", "space_group": "Pm", "property": "refractive index and optical absorption", "method": {"name": "r²SCAN by independent particles, moved to HSE06's gap, without excitons, local fields, phonons or spin–orbit coupling", "program": "dft", "known_error": "In our tests on 54 crystals with direct gaps over 1.2 eV, it missed the refractive index measured below the gap by 3% on average, while Abbe numbers were about a quarter too high, and absorption near the edge was often only half the measured."}, "structure": {"cell": {"a": 6.85, "b": 6.618, "c": 7.139, "beta": 107.69}, "sites": [["Rb", "1a", 0, 0, 0], ["Rb", "1a", 0.3434, 0, 0.6729], ["Rb", "1b", 0.0515, 0.5, 0.3518], ["K", "1b", 0.7143, 0.5, 0.6819], ["Zn", "2c", 0.5253, 0.2493, 0.181], ["Sn", "1a", 0.7619, 0, 0.4252], ["Sn", "1b", 0.2986, 0.5, 0.9299]], "relaxed_in": "r²SCAN", "starting_structure": "a calculated one from the Open Quantum Materials Database"}, "values": {"refractive_index_at_long_wavelengths": 3.06, "electronic_permittivity": 9.34, "refractive_index_at_589_nm": 4.27, "refractive_index_at_589_nm_by_polarisation": {"at 31° from c": 3.48, "along b": 4.22, "at 49° from a": 5.05}, "birefringence_at_long_wavelengths": 0.606, "birefringence_at_589_nm": 1.566, "abbe_number": null, "onset_of_direct_absorption_at_1_per_μm_eV": 1.0, "onset_above_band_gap_eV": 0.23, "onset_of_direct_absorption_at_10_per_μm_eV": 1.8, "direct_absorption_at_589_nm_per_μm": 38, "efficiency_of_an_ideal_solar_cell_0.5_μm_thick_by_direct_absorption_percent": 20.5}, "ground_state": {"method": "r²SCAN", "program": "dft", "energy_above_hull_meV_per_atom": 2, "magnetic_order": "none"}, "notes_on_the_results": {"notes": ["Every transition is moved up by 0.21 eV, which makes the least direct gap 0.96 eV, as in HSE06. The band gap in HSE06 is 0.76 eV, and without phonons nothing is absorbed between the two.", "The transition across r²SCAN's least direct gap, at Γ, is weak: its Kane energy 2|p|²/m is 0.28 eV, as a mean over polarisations. The first transition at that point whose mean Kane energy is 1 eV or more lies 0.89 eV higher.", "Some polarisation reaches 1 per μm at 0.96 eV, and at 1.52 eV all of them do, a spread of 0.56 eV. The first polarisation lies at 26° from c and the last along b, 90° apart.", "Up to 8 eV, the mean ε₂, smoothed by 0.1 eV, has peaks of 1.5 at 1.3 eV, 17 at 2.5 eV, 7.1 at 4.0 eV and 5.1 at 5.0 eV.", "Light of 589 nm lies above the direct gap, so the index there is the real part of a complex one, which we haven't tested and which can change fast with the wavelength. The mean index doesn't rise from 656 nm to 486, where it is 4.60 and 3.33, so it has no Abbe number.", "Sunlight (AM1.5G) offers 56.8 mA/cm² above the band gap of 0.76 eV, of which a film 500 nm thick on a mirror, with no reflection at its front, absorbs 46.5 by direct transitions. With only the radiative loss of a perfect absorber with that gap, a film's efficiency would be 20.5%.", "The onsets share the error of HSE06's gap. In our tests on 27 semiconductors to which it gave under 1 eV, HSE06 missed the measured gap by 0.2 eV on average.", "The remaining notes are on the crystal's structure and ground state.", "At its size, the gap in r²SCAN is typically 20 to 40% too narrow, by our tests, and can be under half the real one."]}, "run_times": {"this_property": ["HSE06 single point with band energies (8 atoms, 48 k-points, bands at 8 k-points): 18 s on 16 vCPUs (AMD EPYC).", "r²SCAN single point with independent-particle optics (8 atoms, 120 k-points, 60-point k-mesh for the optics, 97 bands, k·p interpolation between the k-points): 1.7 min on 4 vCPUs (Intel Xeon).", "r²SCAN single point with independent-particle optics (8 atoms, 120 k-points, 1 k-point for the optics, 15 empty bands): 53 s on 4 vCPUs (Intel Xeon).", "Together these used 15 vCPU-minutes."]}}